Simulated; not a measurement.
{"formula": "BaSrAg2Te2F2", "space_group": "P4mm", "property": "point defect", "of": {"defect": "Sr on Ba's site"}, "method": {"name": "HSE06 supercell at one k-point, with the atoms held where r²SCAN left them after a search in PBEsol, and corrected for its size", "program": "VASP 6.6.1, with our DFT code for the band gap and the permittivities, and pydefect 0.10.1 for the correction"}, "notes": ["Charges from +2 to −2 were calculated, in a supercell of 48 atoms whose images lie 9.9 Å apart. There, at one mean-value k-point, away from Γ, VASP relaxed 15 defect structures with PBEsol, and then, with r²SCAN, the best at each charge that the defect held. A relaxation stops, often at its first step in the second functional, once it is predicted to gain under 4 meV more in the first or 8 meV in the second, and that gain is counted. One that runs out of steps may have up to 50 meV left. The size correction (after Kumagai and Oba) uses a static permittivity of 13.2 to 13.9 by axis.", "An electron that might trap itself beside it wasn't sought. Only the nearest neighbours are listed, so longer bonds may be left out.", "The remaining notes are on the crystal's structure and ground state.", "r²SCAN puts Cu's and Ag's filled d levels too high, so such a compound's gap is typically 0.6 to 1.1 eV too narrow, and can close.", "With spin–orbit coupling a gap in r²SCAN is usually too narrow, so it needn't be nearer the real one than the gap without."], "values": {"host_band_gap_eV": 2.29, "stable_charges": [0], "transition_levels": []}, "structure": {"cell": {"a": 4.439, "c": 9.715}, "sites": [["Ag", "2c", 0.5, 0, 0], ["Ba", "1a", 0, 0, 0.3634], ["Sr", "1b", 0.5, 0.5, 0.6436], ["Te", "1a", 0, 0, 0.8091], ["Te", "1b", 0.5, 0.5, 0.1925], ["F", "2c", 0.5, 0, 0.5159]], "relaxed_in": "r²SCAN", "starting_structure": "a calculated one from the Open Quantum Materials Database"}, "ground_state": {"method": "r²SCAN", "program": "our DFT code", "energy_above_hull_meV_per_atom": 7, "magnetic_order": "none"}, "notes_on_the_results": {"notes": ["VASP then ran HSE06 on three of the defect's structures and on the perfect cell, with the atoms held. Those are the states that were stable in r²SCAN or might become so, and the hybrid hasn't tested any other charge. The valence-band top is the perfect cell's highest level, moved by r²SCAN's step from its k-point to the true top, and the gap of 2.3 eV is HSE06's by our DFT code. These values leave out spin–orbit coupling, which narrows the ground state's gap by 0.20 eV.", "The defect is neutral at every Fermi level, with no level found in the gap. No positive state was found to be stable in the gap. No negative state was found to be stable in the gap.", "Counting from the valence-band top, the study from r²SCAN's energies, in the same gap, has no level in the gap.", "At a charge of 0, it has 4 F at 2.49 Å and 4 Te at 3.56 to 3.59 Å, where Ba had 4 F at 2.67 Å and 4 Te at 3.55 Å."], "on_the_method": {"known_error": "This sort of defect wasn't checked systematically, but donors' levels deeper than 0.1 eV were 0.3 eV from measured ones on average, and anion vacancies' 0.5 eV."}}, "run_times": {"this_property": ["Our DFT code, r²SCAN single point (8 atoms, 75 k-points): 8 s on 4 vCPUs (AMD EPYC).", "Our DFT code, HSE06 single point with band energies (8 atoms, 75 k-points, bands at 1 k-point): 39 s on 16 vCPUs (AMD EPYC).", "Our DFT code, r²SCAN single point with band energies (8 atoms, 147 k-points, bands at 4 k-points): 11 s on 4 vCPUs (AMD EPYC).", "Our DFT code, r²SCAN DFPT Γ-point phonons, permittivity and Born charges with their ground state (8 atoms, 72 k-points, 200-point k-mesh for the density and further k-points of its own for the field's response): 34 s on 16 vCPUs (AMD EPYC).", "pydefect, finite-size charge corrections, 16 runs: 2 to 3 s each on 4 vCPUs, summing to 35 s.", "Its runs, timed or not, include those on the perfect crystal, and the semilocal search for the defect's structures."]}}